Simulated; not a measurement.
{"formula": "Zn6InGa6", "space_group": "Immm", "property": "optical response and colour of a metal", "method": {"name": "r²SCAN", "program": "dft", "known_error": "In our tests on 21 metals, its reflectance near 633 nm missed the measured one by 4 percentage points in the median, but by 19 to 28 in copper, TiN and AuAl₂, and in an earlier test by 38 in VN."}, "notes": ["The spectrum is that of independent particles, without local fields or spin–orbit coupling. The free electrons' damping isn't calculated, but taken as 0.1 eV. The transitions between bands are smeared by 0.1 eV, and their lifetimes, which would smooth peaks and dips, are left out.", "A reflectance is a flat surface's at normal incidence, and the colour is that of its mirror reflection in daylight. They and ε are means over polarisations. The film is free-standing and has that mean ε, and the sunlight is AM1.5G. The sphere is far smaller than the wavelength, and a value for a range is a mean over photon energy.", "The lowest plasmon is taken as the first energy at which ε₁ rises through zero with an ε₂ under 2, or under 5 if that zero is sharp. The strongest peak of energy loss can lie far higher. Over 8 eV ε₁ often grazes zero, so the plasmon can be many eV wide, and another zero could have counted. Its energy hasn't been tested against measurement."], "values": {"unscreened_plasma_energy_of_free_electrons_eV": 7.88, "least_unscreened_plasma_energy_over_polarisations_eV": 7.05, "polarisation_of_plasmon_and_onset": "along a", "lowest_plasmon_eV": 13.11, "interband_onset_eV": null, "reflectance_percent": {"450 nm": 89, "550 nm": 88, "633 nm": 88, "650 nm": 88}, "permittivity_at_633_nm": {"ε1": -49, "ε2": 26}, "interband_ε2": {"0.5 eV": 270, "0.75 eV": 168, "1 eV": 102, "1.25 eV": 66, "1.5 eV": 43, "2 eV": 24, "3 eV": 7.0, "5 eV": 1.3}, "plasmonic_quality_−ε1/ε2_at_633_nm": 1.9, "colour_CIELAB": {"L*": 95, "a*": 0, "b*": 0, "C*": 0}, "sunlight_absorbed_by_an_opaque_piece_percent": 11, "daylight_through_a_10_nm_film_percent": 9, "width_of_hyperbolic_range_eV": 0.0, "absorption_of_a_small_sphere_in_water_um2_per_um3": {"400 to 700 nm": 3.3, "700 to 1350 nm": 0.91}, "mean_interband_ε2_from_800_to_2500_nm": 119}, "structure": {"cell": {"a": 5.33, "b": 9.065, "c": 9.173}, "sites": [["Zn", "4i", 0, 0, 0.2524], ["Zn", "8k", 0.25, 0.25, 0.25], ["In", "2b", 0, 0.5, 0.5], ["Ga", "4g", 0, 0.1672, 0], ["Ga", "4h", 0, 0.1628, 0.5], ["Ga", "4j", 0.5, 0, 0.3564]], "relaxed_in": "r²SCAN", "starting_structure": "a calculated one, made by putting other elements into a structure from the Materials Project or the Crystallography Open Database and relaxing it with the learned potential PET-OMat"}, "ground_state": {"method": "r²SCAN", "program": "dft", "energy_above_hull_meV_per_atom": 102, "magnetic_order": "none"}, "notes_on_the_results": {"notes": ["The free electrons' plasma energy is 7.88 eV (8.4 along a, 8.2 along b and 7.1 along c). The plasmon is given for light polarised along a, where the crystal conducts best. With the transitions between bands, the lowest plasmon lies at 13.11 eV, where that polarisation's ε₁ rises through zero and ε₂, with the free electrons' part, is 0.35.", "For light polarised along a, the ε₂ of the transitions between bands is already over 1 at 0.3 eV, the lowest energy that is looked at, so no onset is given. A clear window, in which it stays under 1 just above the plasmon, is looked for only where the plasmon lies under 5 eV.", "The absorption of a small sphere of it in water has no strong, clear peak between 0.5 and 5 eV, but rises to 37 μm² per μm³ by 5 eV. The sphere's plasmon needs ε₁ near −3.5 and a small ε₂."]}, "run_times": {"this_property": ["r²SCAN single point with independent-particle optics (13 atoms, 256 k-points, 128-point k-mesh for the optics, 151 bands, k·p interpolation between the k-points): 2.5 min on 4 vCPUs (AMD EPYC)."]}}